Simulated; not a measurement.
{"formula": "Ni2Te3O7(SeO3)", "space_group": "Pnma", "property": "magnetic ground state among collinear orders", "method": {"name": "r²SCAN+U (U = 2.4 eV on Ni)", "program": "dft", "known_error": "On oxides and halides with a U in our tests, it told rightly whether a magnet has a net moment or is an antiferromagnet in 158 of 184, missed measured ordered moments by 0.3 μB on average, and gave an order to 10 of 11 that really have none. Its competing phases and elements may have used any of our builds. Put on one zero, their energies agreed within 0.13 meV per atom in nine of ten, but about one magnetic run in fifty ended in another state."}, "notes": ["The moments are spins alone, and a site's is that within a sphere whose radius is about 0.4 of its atom's shortest bond.", "A label such as O1 counts that element's sites, in the structure's order.", "The values with spin–orbit coupling rest on a further run, with no atom moved and the spins started along c. All the others leave it out.", "In our tests on oxides of divalent Mn or Ni, the gap in r²SCAN with a U was mostly too narrow, by up to 1.8 eV.", "With spin–orbit coupling a gap in r²SCAN+U is usually too narrow, so it needn't be nearer the real one than the gap without."], "caution": "Some of these results are doubtful; see the notes after them.", "structure": {"cell": {"a": 8.997, "b": 12.062, "c": 8.302}, "sites": [["Ni", "8d", 0.0225, 0.1248, 0.0173], ["Te", "4c", 0.1035, 0.25, 0.6909], ["Te", "8d", 0.1517, 0.5137, 0.34], ["Se", "4c", 0.3307, 0.25, 0.1879], ["O", "4c", 0.1393, 0.25, 0.16], ["O", "4c", 0.469, 0.25, 0.6331], ["O", "8d", 0.0141, 0.6268, 0.4106], ["O", "8d", 0.1132, 0.5146, 0.1175], ["O", "8d", 0.148, 0.6385, 0.8146], ["O", "8d", 0.1877, 0.1137, 0.8457]], "relaxed_in": "r²SCAN+U (U = 2.4 eV on Ni)", "starting_structure": "a calculated one from the Open Quantum Materials Database"}, "values": {"magnetic_order": "antiferromagnetic", "kind_of_order_is_decided_in_this_method": true, "net_moment_μB_per_formula_unit": 0.0, "site_moments_μB": {"Ni": [1.7, -1.7], "O1": [0.05, -0.05], "O2": [0.07, -0.07], "O4": [0.05, -0.05]}, "with_spin_orbit": {"sizes_of_spin_moments_μB": {"Ni": 1.7}}, "without_it_on_the_same_k_points": {"sizes_of_spin_moments_μB": {"Ni": 1.7}}, "list_of_orders": [{"order": "the ground state's order (spins opposed in none of the Ni–Ni pairs at 3.02 Å, all at 5.93 Å and all at 6.56 Å)", "energy_meV_per_magnetic_atom": -4.9}, {"order": "spins opposed in 1/4 of the Ni–Ni pairs at 3.02 Å, 3/4 at 5.93 Å and 3/4 at 6.56 Å", "energy_meV_per_magnetic_atom": -3.1}, {"order": "spins opposed in half of the Ni–Ni pairs at 3.02 Å, half at 5.93 Å and half at 6.56 Å", "energy_meV_per_magnetic_atom": -2.7}, {"order": "spins opposed in none of the Ni–Ni pairs at 3.02 Å, half at 5.93 Å and half at 6.56 Å", "energy_meV_per_magnetic_atom": -2.5}, {"order": "spins opposed in all of the Ni–Ni pairs at 3.02 Å, none at 5.93 Å and all at 6.56 Å", "energy_meV_per_magnetic_atom": -2.4}, {"order": "parallel spins", "energy_meV_per_magnetic_atom": 0}]}, "ground_state": {"method": "r²SCAN+U", "program": "dft", "energy_above_hull_meV_per_atom": 0}, "notes_on_the_results": {"notes": ["By their coarse meshes of k-points, the list's energies can be several meV off.", "Spins are parallel out to 3.05 Å, and opposed in all of the Ni–Ni pairs at 5.93 Å and in none at 6.05 Å. The spins form alternating (100) layers, 4.5 Å apart.", "This is the lowest state found from 34 collinear starts. The list's distances and energies, per Ni, are from rougher runs with fewer k-points, on the structure relaxed from parallel spins. With the full k-points, and relaxed only where that promised a gain, this state lies 4.9 meV per Ni below parallel spins. Relaxing this order promised next to no gain, so its structure is the one to which the parallel start relaxed. The list leaves out further states, from −2.3 up.", "The ground state's band edges weren't searched for again with spin–orbit coupling, so its gap with that may be too wide."]}}